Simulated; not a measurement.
{"formula": "FeSO4", "space_group": "Cmcm", "property": "magnetic ground state among collinear orders", "method": {"name": "r²SCAN+U (U = 2.5 eV on Fe)", "program": "dft", "known_error": "On oxides and halides with a U in our tests, it told rightly whether a magnet has a net moment or is an antiferromagnet in 158 of 184, missed measured ordered moments by 0.3 μB on average, and gave an order to 10 of 11 that really have none."}, "notes": ["The moments are spins alone, and a site's is that within a sphere whose radius is about 0.4 of its atom's shortest bond.", "In our tests on oxides, the gap in r²SCAN with a U missed measured ones by 0.5 eV on average, and was about as often too wide as too narrow."], "caution": "Some of these results are doubtful; see the notes after them.", "values": {"magnetic_order": "antiferromagnetic", "kind_of_order_is_decided_in_this_method": true, "net_moment_μB_per_formula_unit": 0.0, "site_moments_μB": {"Fe": [3.46, -3.46]}, "list_of_orders": [{"order": "the ground state's order (spins opposed in none of the Fe–Fe pairs at 3.30 Å and all at 4.79 Å)", "energy_meV_per_magnetic_atom": -5.9}, {"order": "spins opposed in all of the Fe–Fe pairs at 3.30 Å and none at 4.79 Å", "energy_meV_per_magnetic_atom": -4.3}, {"order": "spins opposed in none of the Fe–Fe pairs at 3.30 Å and half at 4.79 Å", "energy_meV_per_magnetic_atom": -4.0}, {"order": "spins opposed in half of the Fe–Fe pairs at 3.30 Å and half at 4.79 Å", "energy_meV_per_magnetic_atom": -3.4}, {"order": "parallel spins", "energy_meV_per_magnetic_atom": 0}]}, "structure": {"cell": {"a": 5.274, "b": 8.01, "c": 6.607}, "sites": [["Fe", "4a", 0, 0, 0], ["S", "4c", 0, 0.3491, 0.25], ["O", "8f", 0, 0.2484, 0.0651], ["O", "8g", 0.2312, 0.4574, 0.25]], "relaxed_in": "r²SCAN+U (U = 2.5 eV on Fe)", "starting_structure": "a calculated one from the Materials Project"}, "measured": ["The measured magnetic order is antiferromagnetic (Frazer and Brown, Physical Review, 1962).", "A real order can be non-collinear, or repeat over a longer distance than any of the few arrangements that are calculated."], "ground_state": {"method": "r²SCAN+U", "program": "dft", "energy_above_hull_meV_per_atom": 0}, "notes_on_the_results": {"notes": ["By their coarse meshes of k-points, the list's energies can be several meV off.", "Spins are parallel out to 3.30 Å, and opposed in all of the Fe–Fe pairs at 4.79 Å and in none at 5.27 Å. The spins form alternating (010) layers, 4.0 Å apart.", "This is the lowest state found from ten collinear starts. The list's distances and energies, per Fe, are from rougher runs with fewer k-points, on the structure relaxed from parallel spins. With the full k-points, and relaxed only where that promised a gain, this state lies 5.9 meV per Fe below parallel spins. Relaxing this order promised next to no gain, so its structure is the one to which the parallel start relaxed. The list leaves out further states, from −2.7 up.", "The electrons with a U may settle in several states, and this is the lowest that a search found in this cell."]}}